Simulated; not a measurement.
{"formula": "Fe5AlSi4", "space_group": "P4/mmm", "property": "electric field gradients and quadrupole couplings", "method": {"name": "r²SCAN", "program": "dft", "known_error": "In our tests on 74 crystals, 83 quadrupole couplings of various elements lay typically 10% from the measured ones, and within 25% four times in five, though small ones can be far off."}, "notes": ["The gradients are for atoms at rest. Vzz is the tensor's principal value of largest size. A coupling is the size of eQVzz/h, for the isotope's tabulated quadrupole moment Q (Stone, IAEA, INDC(NDS)-0833, 2021). A site's number counts its element's sites in the structure's order.", "The remaining notes are on the crystal's structure and ground state.", "r²SCAN puts the magnetic metals Cr, Fe and Co too low in energy beside many of their compounds, so one that has been made can seem unstable, most of all where that element is among its competing phases."], "caution": "Some of these results are doubtful; see the notes after them.", "structure": {"cell": {"a": 2.743, "c": 13.763}, "sites": [["Fe", "1a", 0, 0, 0], ["Fe", "2g", 0, 0, 0.1958], ["Fe", "2g", 0, 0, 0.3905], ["Al", "1d", 0.5, 0.5, 0.5], ["Si", "2h", 0.5, 0.5, 0.0995], ["Si", "2h", 0.5, 0.5, 0.2997]], "relaxed_in": "r²SCAN", "starting_structure": "a calculated one from the Alexandria database"}, "values": {"sites": {"Fe1": {"Vzz_1e21_V_per_m2": -1.26, "asymmetry": 0.0}, "Fe2": {"Vzz_1e21_V_per_m2": -1.39, "asymmetry": 0.0}, "Fe3": {"Vzz_1e21_V_per_m2": 1.71, "asymmetry": 0.0}, "Al": {"Vzz_1e21_V_per_m2": 0.84, "asymmetry": 0.0, "Vzz_axis": "along c", "isotope": "27Al", "quadrupole_coupling_size_MHz": 2.98, "highest_NQR_line_MHz": 0.893}, "Si1": {"Vzz_1e21_V_per_m2": 0.04}, "Si2": {"Vzz_1e21_V_per_m2": -0.14, "asymmetry": 0.0}}}, "ground_state": {"method": "r²SCAN", "program": "dft", "energy_above_hull_meV_per_atom": 18, "magnetic_order": "none"}, "notes_on_the_results": {"notes": ["By Löwdin's projections, Al's p orbital along the axis of Vzz holds 0.76 electrons, and the two across it 0.81 each on average. These counts move charge from anions to cations, so they compare only between sites with like neighbours, and to about 0.03 electron. In our tests an imbalance of under 0.2 electron followed the gradient poorly.", "At Fe1, Fe2, Fe3, Si1 and Si2, a coarser mesh of k-points may change the gradient by up to a quarter, or by 0.04 × 10²¹ V/m² where it is small.", "At Si1 the asymmetry comes out as 0.00. Only Vzz is given as a value, and it shows only that the gradient is near zero, since in a metal so small a one may be mostly the k-mesh's noise."]}, "run_times": {"this_property": ["r²SCAN single point with electric field gradients (10 atoms, 3,600 k-points): 11 s on 16 vCPUs (AMD EPYC).", "r²SCAN single point with electric field gradients (10 atoms, 1,734 k-points): 24 s on 4 vCPUs (AMD EPYC).", "r²SCAN single point (10 atoms, 900 k-points): 22 s on 4 vCPUs (AMD EPYC).", "Together these used 6.0 vCPU-minutes."]}}